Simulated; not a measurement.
{"formula": "Sc3Ga2", "space_group": "I4/mcm", "property": "magnetic ground state among collinear orders", "method": {"name": "r²SCAN", "program": "dft", "known_error": "On metals with no moment on V to Ni or in an f shell in our tests, it told rightly whether a magnet has a net moment or is an antiferromagnet in 4 of 7, gave moments to 7 of 18 that have no magnetic order, and made weak magnets' moments several times too large. Its competing phases and elements may have used any of our builds. Put on one zero, their energies agreed within 0.13 meV per atom in nine of ten, but about one magnetic run in fifty ended in another state."}, "notes": ["The moments are spins alone, and a site's is that within a sphere whose radius is about 0.4 of its atom's shortest bond.", "A label such as Sc2 counts that element's sites, in the structure's order.", "The polarisation is averaged over about 0.1 eV."], "caution": "Some of these results are doubtful; see the notes after them.", "structure": {"cell": {"a": 10.812, "c": 13.909}, "sites": [["Sc", "8g", 0, 0.5, 0.147], ["Sc", "8h", 0.1694, 0.6694, 0], ["Sc", "32m", 0.0664, 0.2037, 0.136], ["Ga", "4a", 0, 0, 0.25], ["Ga", "4c", 0, 0, 0], ["Ga", "8h", 0.3819, 0.8819, 0], ["Ga", "16l", 0.1769, 0.6769, 0.1997]], "relaxed_in": "r²SCAN", "starting_structure": "a measured one from the Crystallography Open Database"}, "values": {"magnetic_order": "ferromagnetic", "kind_of_order_is_decided_in_this_method": false, "net_moment_μB_per_formula_unit": 0.26, "magnetisation_T": 0.03, "site_moments_μB": {"Sc2": 0.1, "Sc3": 0.04, "Ga2": -0.06}, "spin_polarisation_at_fermi_level_percent": 26, "list_of_orders": [{"order": "parallel spins", "energy_meV_per_magnetic_atom": 0}, {"order": "no moments", "energy_meV_per_magnetic_atom": 23}]}, "ground_state": {"method": "r²SCAN", "program": "dft", "energy_above_hull_meV_per_atom": 0}, "notes_on_the_results": {"notes": ["By their coarse meshes of k-points, the list's energies can be several meV off.", "The magnetic order is undecided, since a rougher run with opposed spins, which are slight within the atomic spheres, ended near or below parallel spins and wasn't followed up. The values are for the lowest of the other states. DFT often gives a metal weak moments that the real one lacks, so this one's may not be real.", "No state is clearly lower than this one, of those found from seven collinear starts. The list's distances and energies, per magnetic atom, are from rougher runs with fewer k-points, on the structure relaxed from parallel spins. With the full k-points, and relaxed only where that promised a gain, the best other state lies 22 meV per magnetic atom higher. Most of the moment lies outside the spheres of the atoms that count as magnetic, so these energies aren't couplings between those atoms' spins. One rougher run, whose opposed spins are slight within the atomic spheres, ended 1.9 meV per magnetic atom below parallel spins, and isn't counted among the other states. So parallel spins may lead by less or not at all. The atoms that count as magnetic here are 1/6 of the Sc."]}}